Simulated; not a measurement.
{"material": "amorphous Sn₆₀Ga₃₁W₉ oxide", "family": "amorphous oxide semiconductors", "design": {"base": "Sn", "second": "Ga", "second_percent": 31, "third": "W", "third_percent": 9, "fourth": null, "fourth_percent": 0}, "nominal_atomic_percent": {"Ga": 10.56, "O": 65.93, "Sn": 20.44, "W": 3.07}, "method": "One cell of this glass, which learned potentials quenched from the melt and DFT then relaxed. One cell's values scatter about the glass's. Springs kept the hot anions from pairing. So fast a quench leaves more disorder than a real glass has, and the composition may really crystallise or unmix. VASP then calculated the cells in r²SCAN+rVV10 at one k-point, without spin. A cell counts as relaxed if no force is over 0.15 eV/Å. A learned potential proposes how the ions follow a strain or a field, and directions in which it slides are pinned. That can leave one cell's modulus a fifth too high. The moduli are Voigt's averages, an upper bound. Neighbours are counted within 1.32 times the cation's usual distance to its three nearest anions, and their means are over the cations. The mean bond length averages each kind of bond's median. The formation energy is from the elements' crystals and molecules, whose runs had their own cutoff and k-meshes, with no correction. The electrons' responses are plain r²SCAN's. ε∞ is from our DFT code, by perturbation theory on a 3×3×3 mesh, with the cells as VASP had relaxed them. The ions' part of κ is VASP's, with Born charges from a finite field at one k-point. The spectrum is VASP's, of independent electrons on a 3×3×3 mesh, with the empty bands raised by HSE06's shift. Tauc's line is fitted where α is 30,000 to 200,000 per cm, and no gap is given where it ends well below the cells' lowest transitions. The index is at 633 nm, from our DFT code's ε∞, with that spectrum's dispersion.", "check_against_measurements": {"summary": "Against measurements on dense films and bulk glasses of oxides and oxynitrides, this method's mean error, and its root-mean-square error in a change, were: density 1% low and 5% (45 cases); Young's modulus 18% low and 21% (29 cases); index 1% high and 3% (34 cases); dielectric constant κ 3% low and 37% (76 cases); Tauc gap 13% low and 23% (31 cases, and 1 with no value). Over amorphous materials of all sorts, they were 1% high and 2% for 50 bond lengths, and 1% high and 13% for 53 coordination numbers. No formation energy or thermal conductivity was compared. Those cases had ε∞ from VASP's finite field at one k-point, so the index and κ with our DFT code's ε∞ haven't been compared with measurements.", "properties": {"density": {"bar": "met", "least_change_taken_as_resolved": "12%"}, "Young's modulus": {"bar": "missed, with an error in a change of 21% (23% among films), against a bar of 11% and 64% for predicting no change", "least_change_taken_as_resolved": "26%"}, "refractive index": {"bar": "missed, with an error in a change of 4.1% among films, against a bar of 3.5% and 19% for predicting no change", "least_change_taken_as_resolved": "7%"}, "dielectric constant κ": {"bar": "missed, with an error in a change of 37% (45% among films), against a bar of 15% and 90% for predicting no change", "least_change_taken_as_resolved": "57%"}, "mean bond length": {"bar": "missed, with an error in a change of 2.7% among films, against a bar of 2% and 22% for predicting no change", "least_change_taken_as_resolved": "4%"}, "mean coordination number": {"bar": "missed, with an error in a change of 13% (15% among films), against a bar of 10% and 69% for predicting no change", "least_change_taken_as_resolved": "17%"}}}, "atoms_in_the_cell": {"Ga": 12, "O": 67, "Sn": 20, "W": 3}, "density_g_per_cm3": 6.331, "youngs_modulus_gpa": 108.697, "mean_coordination": 5.429, "mean_bond_length_angstrom": 2.0, "formation_energy_ev_per_atom": -1.858, "static_dielectric_constant": 15.267, "refractive_index": 2.075, "tauc_gap_ev": 2.919, "bulk_modulus_gpa": 103.966, "shear_modulus_gpa": 40.995, "electronic_dielectric_constant": 4.125, "hse06_gap_between_levels_at_gamma_ev": 2.601, "failures": [], "structure_from_the_learned_potential": {"cubic_cell_side_angstrom": 10.852, "positions_angstrom": {"Ga": [[3.764, 9.259, 1.863], [2.73, 4.074, 2.855], [10.384, 4.169, 3.435], [3.679, 4.881, 5.717], [8.342, 4.011, 1.437], [3.342, 1.492, 0.525], [10.334, 5.65, 9.9], [8.166, 7.058, 0.839], [2.13, 0.376, 3.394], [10.038, 9.322, 1.923], [10.133, 0.417, 4.095], [5.847, 8.376, 10.335]], "O": [[6.773, 3.224, 4.44], [2.393, 4.027, 4.741], [5.872, 9.568, 8.882], [0.989, 4.891, 2.577], [8.466, 2.895, 10.711], [0.476, 4.077, 10.151], [1.129, 10.347, 8.906], [7.743, 8.575, 7.069], [7.106, 7.25, 4.3], [1.604, 8.702, 5.902], [5.687, 6.675, 7.932], [5.363, 1.037, 3.65], [10.622, 7.609, 2.55], [9.491, 10.401, 7.68], [7.518, 2.107, 2.046], [2.314, 2.644, 1.772], [3.403, 9.859, 4.011], [8.288, 8.526, 1.913], [10.32, 9.093, 0.081], [2.97, 6.507, 6.196], [3.603, 4.553, 9.919], [4.474, 3.559, 3.311], [9.147, 0.017, 2.498], [3.592, 4.067, 7.376], [4.103, 0.418, 7.228], [5.505, 9.369, 1.104], [4.523, 7.913, 3.052], [6.359, 3.728, 7.506], [8.851, 3.045, 7.271], [9.018, 5.204, 8.637], [6.598, 9.862, 4.367], [10.473, 7.781, 8.711], [5.262, 5.664, 5.146], [6.446, 1.663, 9.01], [8.633, 1.063, 5.147], [10.556, 3.778, 5.241], [6.505, 6.775, 1.608], [2.423, 7.818, 8.707], [4.907, 8.714, 5.979], [6.299, 4.634, 10.093], [0.777, 5.215, 7.84], [1.4, 2.343, 7.508], [4.147, 0.435, 9.998], [3.359, 5.532, 1.809], [2.34, 8.416, 0.975], [7.649, 7.832, 10.058], [0.647, 1.694, 3.7], [2.13, 2.125, 10.119], [9.583, 9.465, 4.787], [0.8, 6.61, 10.81], [9.978, 3.12, 1.937], [9.057, 5.542, 0.484], [0.295, 0.716, 6.064], [7.911, 5.507, 5.962], [0.677, 9.968, 3.302], [6.443, 4.378, 2.065], [10.634, 6.711, 5.882], [10.216, 1.721, 9.033], [8.741, 4.979, 3.128], [4.99, 2.175, 1.057], [8.074, 10.612, 10.293], [10.756, 0.86, 0.6], [6.468, 0.603, 6.517], [2.992, 1.265, 4.875], [2.997, 0.12, 1.736], [4.712, 6.974, 10.365], [1.964, 7.208, 3.732]], "Sn": [[7.744, 3.552, 9.003], [6.455, 7.237, 6.264], [4.726, 10.798, 5.287], [8.023, 10.103, 5.836], [5.103, 5.519, 0.781], [1.297, 7.159, 7.242], [6.479, 8.524, 2.829], [1.543, 6.694, 1.825], [7.009, 5.221, 4.096], [0.261, 8.199, 4.459], [0.641, 2.643, 0.662], [7.378, 2.408, 6.113], [1.2, 8.508, 10.063], [3.414, 7.98, 4.854], [8.95, 9.13, 9.232], [9.731, 4.994, 6.705], [1.4, 2.39, 5.477], [2.047, 3.766, 8.843], [8.776, 1.022, 0.768], [5.0, 4.99, 8.551]], "W": [[5.259, 0.378, 8.642], [0.178, 0.663, 7.954], [5.756, 2.448, 2.653]]}}, "structure_relaxed_by_dft": {"cubic_cell_side_angstrom": 10.824, "positions_angstrom": {"Ga": [[3.767, 9.22, 1.854], [2.724, 4.059, 2.841], [10.358, 4.15, 3.43], [3.67, 4.854, 5.689], [8.321, 4.0, 1.438], [3.347, 1.485, 0.519], [10.304, 5.609, 9.869], [8.184, 7.053, 0.856], [2.127, 0.374, 3.376], [10.042, 9.32, 1.905], [10.098, 0.42, 4.086], [5.856, 8.36, 10.306]], "O": [[6.765, 3.233, 4.427], [2.348, 4.031, 4.726], [5.892, 9.531, 8.827], [0.979, 4.864, 2.535], [8.433, 2.879, 10.684], [0.472, 4.047, 10.137], [1.106, 10.331, 8.862], [7.757, 8.536, 7.08], [7.115, 7.253, 4.302], [1.594, 8.681, 5.87], [5.677, 6.662, 7.93], [5.34, 1.027, 3.645], [10.584, 7.563, 2.523], [9.412, 10.432, 7.648], [7.495, 2.096, 2.062], [2.309, 2.61, 1.773], [3.396, 9.825, 4.017], [8.277, 8.532, 1.921], [10.279, 9.053, 0.055], [2.956, 6.478, 6.197], [3.574, 4.555, 9.897], [4.464, 3.572, 3.35], [9.106, 0.023, 2.501], [3.573, 4.029, 7.354], [4.093, 0.426, 7.212], [5.515, 9.363, 1.103], [4.53, 7.883, 3.051], [6.324, 3.721, 7.469], [8.831, 3.02, 7.26], [8.972, 5.196, 8.609], [6.583, 9.846, 4.39], [10.451, 7.788, 8.63], [5.241, 5.675, 5.122], [6.463, 1.669, 8.984], [8.595, 1.077, 5.127], [10.515, 3.751, 5.238], [6.507, 6.764, 1.617], [2.432, 7.81, 8.673], [4.896, 8.683, 5.983], [6.273, 4.617, 10.07], [0.763, 5.212, 7.844], [1.355, 2.352, 7.486], [4.161, 0.425, 9.971], [3.351, 5.522, 1.791], [2.326, 8.395, 0.966], [7.647, 7.786, 10.026], [0.646, 1.694, 3.671], [2.135, 2.106, 10.072], [9.559, 9.43, 4.795], [0.796, 6.591, 10.754], [9.949, 3.089, 1.935], [9.041, 5.518, 0.484], [0.271, 0.719, 6.031], [7.888, 5.489, 5.946], [0.67, 9.928, 3.274], [6.429, 4.366, 2.063], [10.599, 6.674, 5.846], [10.188, 1.74, 9.057], [8.726, 4.981, 3.128], [4.984, 2.195, 1.059], [8.038, 10.566, 10.266], [10.723, 0.815, 0.617], [6.455, 0.597, 6.537], [2.988, 1.273, 4.868], [3.007, 0.109, 1.727], [4.686, 6.981, 10.356], [1.966, 7.18, 3.708]], "Sn": [[7.712, 3.533, 8.977], [6.449, 7.22, 6.262], [4.719, 10.757, 5.283], [8.022, 10.087, 5.858], [5.101, 5.521, 0.788], [1.282, 7.155, 7.22], [6.481, 8.524, 2.835], [1.537, 6.668, 1.801], [6.988, 5.232, 4.074], [0.249, 8.156, 4.433], [0.635, 2.601, 0.66], [7.354, 2.406, 6.096], [1.196, 8.49, 10.021], [3.409, 7.943, 4.849], [8.907, 9.101, 9.169], [9.704, 4.979, 6.689], [1.392, 2.38, 5.453], [2.035, 3.757, 8.826], [8.737, 1.011, 0.77], [4.974, 4.978, 8.528]], "W": [[5.276, 0.378, 8.609], [0.158, 0.7, 7.934], [5.745, 2.453, 2.663]]}}, "run_times": ["r²SCAN response to a field in our DFT code, 4 runs (97 to 102 atoms): 26 to 35 s each on one H100."]}